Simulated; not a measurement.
{"formula": "Ca4GeP4", "space_group": "P4_2/nmc", "property": "Bader charges", "method": {"name": "r²SCAN, with Bader's analysis of the density", "program": "our DFT code", "known_error": "In our tests on over 100 crystals, our DFT code's and VASP's mean charges of an element differed by 0.01 e in the median, and by about 0.3 e at most, in perchlorates, where our DFT code's match a calculation with all the electrons."}, "notes": ["A Bader charge is not an oxidation state: in a salt it's usually smaller, and in an alloy it also counts how the atoms share the space.", "Our own script averages the atoms' charges, and gives any maximum of the density on a bond between two like atoms of a non-metal or metalloid to those atoms."], "caution": "The crystal's structure or ground state is in some doubt; see the notes after the results.", "values": {"mean_charges_e": {"Ca": 1.45, "Ge": 0.5, "P": -1.58}, "mean_basin_volumes_Å3": {"Ca": 14.3, "Ge": 14.9, "P": 35.2}}, "structure": {"origin_choice": 2, "cell": {"a": 8.295, "c": 6.191}, "sites": [["Ca", "8g", 0.25, 0.0184, 0.5696], ["Ge", "2a", 0.75, 0.25, 0.75], ["P", "8g", 0.25, 0.517, 0.0369]], "relaxed_in": "r²SCAN", "starting_structure": "a calculated one from the Alexandria database"}, "ground_state": {"method": "r²SCAN", "program": "our DFT code", "energy_above_hull_meV_per_atom": 26, "magnetic_order": "none"}, "notes_on_the_results": {"notes": ["The remaining notes are on the crystal's structure and ground state.", "The crystal lies 26 meV per atom above another structure of this formula, one built by analogy with a form of Ca₄SiP₄, in space group P-43n.", "In r²SCAN, a gap as narrow as this crystal's is often half the real one, or less."]}, "run_times": {"this_property": ["Our DFT code, r²SCAN single point with Bader charges (18 atoms, 96 k-points): 27 s on 4 vCPUs (AMD EPYC)."]}}